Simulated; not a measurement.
{"formula": "Ag5CdCl12", "space_group": "P-1", "property": "orbital make-up of the electronic states", "method": {"name": "r²SCAN+rVV10, with Löwdin's projections of the states", "program": "our DFT code", "known_error": "In our tests on 61 crystals, our DFT code and VASP agreed within 0.05 eV on a centre and 1 point on a share nine times in ten, but another choice of orbitals often changes a share by 10 to 60% of itself, and typically moves a centre by 0.1 eV, or by 0.3 for an early metal's d and 0.7 for a metal's p."}, "notes": ["Our DFT code projects the states on free atoms' orbitals, made orthogonal by Löwdin's method, and our own script averages over energy, so counts and shares are approximate.", "A shell's centre is the mean energy of the middle 80% of its filled states, over all its element's atoms, and its marks are the means around their 10% and 90% points. Its count includes its share of the bonds, so a formally empty shell has one too.", "In our tests against measurement (in arXiv:1505.05245 and arXiv:2007.11150), r²SCAN put the d states of Zn and Cd 1.6 to 3.2 eV too high.", "Energies are from the valence-band top, and states are counted down to −12 eV, or −17 for Cd 4d and Cl 3p. A shell may have gaps between its marks, so its centre is a mean and needn't be a level. Weight in a distant band can pull a mark far out, and the centre too.", "The shares of the highest filled and the lowest empty state are means over any states that are degenerate with them. Those within 0.3 eV can differ, since a flatter band nearby can outweigh that state.", "The rest of the states lies in shells that aren't named, such as most elements' outer s, or in no orbital, as between the atoms. Most metals' empty p shells aren't projected on, so their neighbours' counts and shares take in part of that weight.", "The remaining notes are on the crystal's structure and ground state.", "Without a U, the gap in r²SCAN+rVV10 of a compound with moments on an open d shell can be several times too narrow.", "r²SCAN+rVV10 can choose the wrong magnetic order, or give one to a crystal that really has none."], "caution": "The crystal's structure or ground state is in some doubt; see the notes after the results.", "values": {"filled_shells": {"Ag 4d": {"electrons_per_atom": 9.5, "centre_eV": -3.28, "lower_mark_eV": -4.8, "upper_mark_eV": -1.3}, "Cd 4d": {"electrons_per_atom": 10.0, "centre_eV": -7.31, "lower_mark_eV": -7.4, "upper_mark_eV": -6.7}, "Cl 3p": {"electrons_per_atom": 5.5, "centre_eV": -2.47, "lower_mark_eV": -4.6, "upper_mark_eV": -0.7}}, "shares_within_0.3_eV_of_the_valence_band_top_percent": {"Cl 3p": 70, "Ag 4d": 28, "the rest": 1}, "shares_within_0.3_eV_of_the_conduction_band_bottom_percent": {"Cl 3p": 62, "Ag 4d": 36, "the rest": 2}, "shares_of_the_highest_filled_state_percent": {"Cl 3p": 71, "Ag 4d": 28, "the rest": 1}, "shares_of_the_lowest_empty_state_percent": {"Cl 3p": 60, "Ag 4d": 38, "the rest": 2}}, "structure": {"cell": {"a": 6.458, "b": 6.444, "c": 11.622, "alpha": 85.48, "beta": 101.15, "gamma": 113.9}, "sites": [["Ag", "1a", 0, 0, 0], ["Ag", "2i", 0.1668, 0.3333, 0.5], ["Ag", "2i", 0.3331, 0.6683, 0.002], ["Cd", "1f", 0.5, 0, 0.5], ["Cl", "2i", 0.0031, 0.7105, 0.8736], ["Cl", "2i", 0.1094, 0.6511, 0.3811], ["Cl", "2i", 0.2383, 0.0404, 0.6294], ["Cl", "2i", 0.3339, 0.9572, 0.1283], ["Cl", "2i", 0.3316, 0.3787, 0.8749], ["Cl", "2i", 0.4152, 0.3084, 0.3707]], "relaxed_in": "r²SCAN+rVV10", "starting_structure": "a calculated one from the Alexandria database"}, "ground_state": {"method": "r²SCAN+rVV10", "program": "our DFT code", "energy_above_hull_meV_per_atom": 16, "magnetic_order": "antiferromagnetic"}, "notes_on_the_results": {"notes": ["The remaining notes are on the crystal's structure and ground state.", "A non-collinear magnetic order, of which none was calculated, is likely to be lower."]}, "run_times": {"this_property": ["Our DFT code, r²SCAN+rVV10 single point with density of states (36 atoms, 45 k-points, 270-point k-mesh for the density of states, spin-polarised): 2.9 min on 16 vCPUs (AMD EPYC)."]}}